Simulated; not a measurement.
{"formula": "InAlAs2", "space_group": "P-4m2", "property": "point defect", "of": {"defect": "In vacancy"}, "method": {"name": "r²SCAN+rVV10 supercell at one k-point, searched from several starting structures in PBEsol, corrected for its size, and set against HSE06's band edges", "program": "VASP 6.6.1, with our DFT code for the band edges and the permittivity, and pydefect 0.10.1 for the correction", "known_error": "This sort of defect wasn't checked systematically, but donors' levels deeper than 0.1 eV were 0.4 eV from measured ones on average, and anion vacancies' 0.6 eV; formation energies were 0.5 eV off for Schottky and Frenkel pairs, nearly all in halides, and a like calculation of neutral oxygen vacancies was 0.8 eV off."}, "notes": ["Charges from +3 to −3 were calculated, in a supercell of 48 atoms whose images lie 11.0 Å apart. There, at one mean-value k-point, away from Γ, VASP relaxed 31 defect structures with PBEsol, and then, with r²SCAN+rVV10, the best at each charge that the defect held. A relaxation stops, often at its first step in the second functional, once it is predicted to gain under 4 meV more in the first or 8 meV in the second, and that gain is counted. One that runs out of steps may have up to 50 meV left. The size correction (after Kumagai and Oba) uses a static permittivity of 12.1 to 12.3 by axis.", "At a charge of −1 or above, the vacancy's holes can bond the anions around it in many ways. So further starting structures brought those anions together, or moved one towards the empty site. The most promising new structures, if any, were also relaxed in r²SCAN+rVV10, and count where it finds them clearly lower. A still lower one isn't ruled out.", "The remaining notes are on the crystal's structure and ground state.", "The gap in r²SCAN+rVV10 is typically 20 to 30% too narrow, by our tests."], "caution": "Some of these results are doubtful; see the notes after them.", "structure": {"cell": {"a": 4.144, "c": 5.875}, "sites": [["In", "1a", 0, 0, 0], ["Al", "1c", 0.5, 0.5, 0.5], ["As", "2g", 0, 0.5, 0.2714]], "relaxed_in": "r²SCAN+rVV10", "starting_structure": "a calculated one, made by putting other elements into a structure from the Materials Project or the Crystallography Open Database and relaxing it with the learned potential PET-OMat"}, "values": {"host_band_gap_eV": 1.53, "stable_charges": null, "transition_levels": [{"charges": "0/-1", "above_valence_band_eV": null, "below_conduction_band_eV": null}, {"charges": "-1/-2", "above_valence_band_eV": 0.75, "below_conduction_band_eV": 0.78}, {"charges": "-2/-3", "above_valence_band_eV": 1.15, "below_conduction_band_eV": 0.38}], "formation_energy_with_fermi_level_at_valence_band_top_eV": {"0": null, "-1": 3.52, "-2": 4.26, "-3": 5.41}, "formation_energy_with_fermi_level_in_mid_gap_eV": 2.74, "growth_for_these_energies": {"favours_the_defect": "most", "chemical_potentials_from_elements_at_0_K_eV": {"In": -0.72}, "in_equilibrium_with": ["the phases into which the crystal would decompose, in its place", "elemental As", "solid InAs from the Materials Project"]}, "opposite_growth": {"chemical_potentials_from_elements_at_0_K_eV": {"In": 0.0}, "in_equilibrium_with": ["the phases into which the crystal would decompose, in its place", "elemental In"], "adds_to_formation_energy_eV": 0.72}, "unpaired_electrons": {"-1": 2, "-2": 1, "-3": 0}, "capture_of_a_carrier": {"charge_before": -1, "captures": "electron", "zero_phonon_line_eV": 0.78, "relaxation_energy_eV": 0.23, "mean_phonon_energy_meV": 24, "huang_rhys_factor": 9.7, "classical_barrier_to_nonradiative_capture_eV": 0.33, "emission_peak_if_radiative_eV": 0.55, "emission_width_at_300_K_eV": 0.27}}, "ground_state": {"method": "r²SCAN+rVV10", "program": "our DFT code", "energy_above_hull_meV_per_atom": 12, "magnetic_order": "none"}, "notes_on_the_results": {"notes": ["Aligned by the mean electrostatic potential, HSE06's valence-band top lies 0.19 eV below r²SCAN+rVV10's, and its conduction-band bottom 0.11 eV above r²SCAN+rVV10's, whose gap is 1.24 eV with the supercell's settings. Unless it is said below, a deep level stays put while those edges move, so its depth changes by that edge's shift.", "The level (0/−1) isn't given: a further hole may well be held like the one before it, but this method can't show how deeply. Whatever that state's energy, the charges +1 and −1 cross 0.42 eV above the valence-band top and 1.11 eV below the conduction-band bottom, so the acceptor level is at least that deep.", "At a charge of −3, its 4 nearest As (at first 2.61 Å away) move about 0.3 Å inwards. At a charge of −2, with one unpaired electron and 64% of the atoms' spin on two As, its 4 nearest As (at first 2.61 Å away) move about 0.3 Å inwards. At a charge of −1, with two unpaired electrons and 67% of the atoms' spin on four As, its 4 nearest As (at first 2.61 Å away) move about 0.25 Å inwards. At a charge of +1, one As atom nearby moves 2.5 Å, into the empty site, and then has 3 As at 2.48 to 2.53 Å. At a charge of +3, one As atom nearby moves 2.5 Å, into the empty site, and then has 3 As at 2.48 to 2.51 Å.", "These energies put the crystal 12 meV per atom above its competing phases of other formulas, which is within the functional's error, so it is taken as level with them, which narrows the chemical potentials' range or fixes them.", "At a charge of −1 the defect can capture an electron from the conduction-band bottom, which frees 0.78 eV. The atoms then move, by 2.9 amu^½ Å in mass-weighted distance, and give 0.23 eV to phonons, so the emission peaks at 0.55 eV. Of that relaxation, 0.04 eV is the correction for the cell's size, mostly for the ions' polarisation beyond it. The motion and its forces are only those within the cell. By the forces that set off that motion, the phonons' mean energy is 24 meV, and so the Huang–Rhys factor is 9.7. That makes the band 0.17 eV wide at half its height in the cold, and 0.27 eV at 300 K. The two states' parabolas cross 0.33 eV up, which is the classical barrier to capture without light. Any error in HSE06's gap passes into these energies. Stiff modes rule the phonons' mean energy, so the Huang–Rhys factor is a lower bound. In our tests in GaN, this method's emission peaks were 0.15 to 0.9 eV too low.", "These further numbers aren't settled. By r²SCAN+rVV10's own states, at +3, +2, +1, 0, −1, −2 and −3, (0/−1) lies 0.14 eV inside the valence band. A carrier in a wide orbital is counted from its band edge there, and moves with it from r²SCAN to HSE06. The energy of so spread a hole depends on the cell. At its one k-point, the perfect crystal's highest filled level lies 0.40 eV below the valence-band top.", "Whether a charge more positive than 0 is stable isn't known, since that turns on an energy that this method can't give.", "These numbers aren't settled, and are only for information. The charges that came out stable are +3, +1, −1, −2 and −3. With the Fermi level at the valence-band top, the formation energy came out at 2.20 eV at a charge of +3, 2.61 eV at +2, 2.68 eV at +1 and 3.48 eV or less at 0. A bound isn't a run's energy, but that of the next charge with a weakly bound carrier added. Counted from the valence-band top, the runs put the level (+3/+1) at 0.24 eV and the level (+1/−1) at 0.42 eV.", "The size correction reaches 2.1 eV, so the energy at a charge of −3 is less sure. Each charge's spin was chosen at a k-point that splits degenerate levels, and in PBEsol unless another came close there, so a higher one may be the true one. At a charge of +1 and +3 it has in effect become As on In's site beside a vacancy of As. No barrier to that change was calculated, so a plain vacancy may persist, with other levels. Only the nearest neighbours are listed, so longer bonds may be left out.", "The remaining notes are on the crystal's structure and ground state.", "Another structure of this formula, one from Alexandria in space group I-42d, lies 12 meV per atom below the crystal."]}, "run_times": {"this_property": ["Our DFT code, r²SCAN single point, 2 runs (4 atoms): 4 s (96 k-points) and 5 s (392 k-points) on 4 vCPUs (AMD EPYC).", "Our DFT code, r²SCAN single point with band energies, 3 runs (4 atoms): from 3 s (96 k-points, bands at 14 k-points) to 5 s (96 k-points, bands at 78 k-points) on 4 vCPUs (AMD EPYC), summing to 12 s.", "Our DFT code, HSE06 single point with band energies (4 atoms, 245 k-points, bands at 4 k-points): 38 s on 16 vCPUs (AMD EPYC).", "Our DFT code, r²SCAN DFPT Γ-point phonons, permittivity and Born charges with their ground state (4 atoms, 216 k-points, 1,000-point k-mesh for the density and further k-points of its own for the field's response): 79 s on 4 vCPUs (Intel Xeon 6975P-C).", "pydefect, finite-size charge corrections, 38 runs: 2 to 3 s each on 4 vCPUs (AMD EPYC), summing to 85 s.", "Its runs, timed or not, include those on the perfect crystal, and any on an element, but not those behind its hull of competing phases."]}}